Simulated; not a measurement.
{"formula": "Y2FeCoSi2", "space_group": "P-4m2", "property": "electric field gradients and quadrupole couplings", "method": {"name": "r²SCAN", "program": "dft", "known_error": "In our tests on 74 crystals, none a known magnet or with a U, 83 quadrupole couplings lay typically 10% from the measured ones, but small ones can be far off, and in four salts with nearly degenerate d orbitals Fe's Mössbauer splittings were mostly 1.6 to 3 times too large."}, "notes": ["The gradients are for atoms at rest. Vzz is the tensor's principal value of largest size. A coupling is the size of eQVzz/h, for the isotope's tabulated quadrupole moment Q (Stone, IAEA, INDC(NDS)-0833, 2021).", "The gradients are those of the magnetic state, whose order, uneven filling of the orbitals or slight distortion can give a site a gradient or an asymmetry that the structure's symmetry forbids. Where it makes a site's atoms differ, the largest is given. An NQR line leaves out the hyperfine field of that order, which would split it.", "The remaining notes are on the crystal's structure and ground state.", "r²SCAN puts the magnetic metals Cr, Fe and Co too low in energy beside many of their compounds, so one that has been made can seem unstable, most of all where that element is among its competing phases.", "r²SCAN can give a metal moments that are too large, or that the real one lacks, and can choose the wrong order."], "caution": "Some of these results are doubtful; see the notes after them.", "values": {"sites": {"Y": {"Vzz_1e21_V_per_m2": 0.92, "asymmetry": 0.13}, "Fe": {"Vzz_1e21_V_per_m2": 0.0}, "Co": {"Vzz_1e21_V_per_m2": -2.57, "asymmetry": 0.0, "Vzz_axis": "along c", "isotope": "59Co", "quadrupole_coupling_size_MHz": 26.1, "highest_NQR_line_MHz": 5.6}, "Si": {"Vzz_1e21_V_per_m2": -0.86, "asymmetry": 0.82}}}, "structure": {"cell": {"a": 4.023, "c": 6.545}, "sites": [["Y", "2g", 0, 0.5, 0.3194], ["Fe", "1a", 0, 0, 0], ["Co", "1b", 0.5, 0.5, 0], ["Si", "2g", 0, 0.5, 0.8163]], "relaxed_in": "r²SCAN", "starting_structure": "a calculated one from the Open Quantum Materials Database"}, "ground_state": {"method": "r²SCAN", "program": "dft", "energy_above_hull_meV_per_atom": 44, "magnetic_order": "ferrimagnetic"}, "notes_on_the_results": {"notes": ["By Löwdin's projections, Co's d orbitals hold 7.92 electrons, and dxy + dx²−y² − (dxz + dyz)/2 − dz² is −0.18, with z along the axis of Vzz. These counts move charge from anions to cations, so they compare only between sites with like neighbours, and to about 0.03 electron. A positive imbalance makes Vzz more positive, but uneven p orbitals, which aren't counted, often outweigh it.", "At Fe, Vzz is under 0.005 in size, and is counted as zero.", "At Y and Si, a coarser mesh of k-points may change the gradient by up to a quarter, or by 0.04 × 10²¹ V/m² where it is small.", "Where the asymmetry is near 1, Vzz's sign and axis say little."]}, "run_times": {"this_property": ["r²SCAN single point with electric field gradients, 2 runs (6 atoms, spin-polarised): 61 s (1,694 k-points) and 86 s (3,600 k-points) on 16 vCPUs (AMD EPYC).", "r²SCAN single point (6 atoms, 864 k-points, spin-polarised): 1.8 min on 4 vCPUs (AMD EPYC).", "Together these used 46 vCPU-minutes."]}}